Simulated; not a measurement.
{"formula": "AgFeS2", "space_group": "I-42d", "property": "lattice thermal conductivity", "of": {"temperature_K": 600}, "method": {"name": "the phonons' Boltzmann equation with three-phonon, four-phonon and isotope scattering but none by spins, and wave-like tunnelling between branches, on forces from r²SCAN", "program": "The DFT code, phono3py 4.13 and FourPhonon 1.3, with our own scripts for the force constants", "known_error": "In our tests near 300 K, some in PBEsol, crystals that were too anharmonic for this method or had imaginary modes came out at 0.3 to 4 times the measured value."}, "notes": ["The forces are those of the antiferromagnetic state that was calculated, at 0 K. Heat that the spins carry is left out, and so is their scattering of phonons. That scattering would lower the lattice's part, above all where the spins are disordered. In our test at 300 K, MnF₂, MnO and MnTe, and NiO and Fe₂O₃ with a U, came out at 0.7 to 1.4 times their measured conductivities, but Cr₂O₃ at 3.4 times.", "Wavevectors q are in the reciprocal axes of the conventional cell.", "The remaining notes are on the crystal's structure and ground state.", "r²SCAN's large moments can open a gap in a chalcogenide or pnictide of Fe, Co or Ni that is really a metal, as FeSe is, though a real gap may also be over twice as wide.", "r²SCAN can choose the wrong magnetic order, or give one to a crystal that really has none."], "caution": "Some of these results are doubtful; see the notes after them.", "structure": {"cell": {"a": 5.653, "c": 10.398}, "sites": [["Ag", "4a", 0, 0, 0], ["Fe", "4b", 0, 0, 0.5], ["S", "8d", 0.2947, 0.25, 0.125]], "relaxed_in": "r²SCAN", "starting_structure": "a measured one from the Crystallography Open Database"}, "values": {"conductivity_W_per_m_K": null}, "ground_state": {"method": "r²SCAN", "program": "dft", "energy_above_hull_meV_per_atom": 0, "magnetic_order": "antiferromagnetic"}, "notes_on_the_results": {"notes": ["The conductivity isn't settled, since in displacements as large as thermal motion's at 600 K the cubic forces are 34.7% of the harmonic ones, and we trust force constants of the lattice at rest only up to 30%. The fitted force constants give no imaginary phonon.", "Its phonons' widths are on average 11.6% of their frequencies, where we trust this perturbation theory only up to 8%. Without four-phonon scattering, whose calculated rates are unsure once they are so high, the mean width would be 7.6%. The solution itself came to 0.61 W/(m K), as a mean over directions. That and the figures below may be far off, and count as no values. In our tests, crystals that were too anharmonic mostly came out at 0.4 to 0.9 times their measured conductivities, but CuI at 4 times. The force constants were fitted to the forces in 140 randomly displaced supercells, with Born charges found by perturbation theory with PBEsol+U, on the crystal as relaxed in that, with a U of 3.5 eV on Fe.", "By direction, the solution came to 0.62 W/(m K) in the plane of a and b, and 0.60 along c.", "The heat capacity is 1.95 MJ/(m³ K). In displacements as large as classical thermal motion's, the cubic forces are 35% of the harmonic ones. The strongest bonds set that figure, which says little of a loosely held atom. Over all the modes, most of which carry little heat, the phonons' widths are on average 11.6% of their frequencies, and would be 7.6% without four-phonon scattering. Four-phonon collisions make 45% of the scattering of those that carry the heat.", "Half of the heat is carried by phonons below 25 cm⁻¹, and nine tenths below 110, in a spectrum that reaches 394 and whose widest gap runs from 232 to 264. Half is carried by free paths of over 11 nm, in modes that hold 0.39% of the heat capacity. Half is carried by phonons that are faster than 1.6 km/s, and half by those that live longer than 7.0 ps. These medians follow whichever modes still carry the heat, so more scattering can raise them.", "By frequency, in steps of 20 cm⁻¹ from zero, the shares of the heat are 34, 36, 12, 4, 2, 5, 3 and 1%, with 4% above 160. By branch, counted from the lowest at each wavevector, the first 6 carry 27, 28, 17, 3, 4 and 4%, and the other 18 together 16%.", "These are the 8 modes with the largest shares of the heat on this mesh of 1,210 wavevectors, each with its number of equivalent wavevectors, its frequency, speed and lifetime, and their joint share: branch 2 at q = (1/11, 0, 0), ×4, 11 cm⁻¹, 1.9 km/s, 68 ps, 8.6%; branch 3 at q = (1/11, 0, 0), ×4, 23 cm⁻¹, 4.2 km/s, 9.7 ps, 5.7%; branch 1 at q = (1/11, 0, 1/5), ×8, 13 cm⁻¹, 1.5 km/s, 39 ps, 5.6%; branch 3 at q = (0, 0, 1/5), ×2, 25 cm⁻¹, 3.6 km/s, 20 ps, 5.3%; branch 2 at q = (1/11, 0, 1/5), ×8, 18 cm⁻¹, 2.0 km/s, 16 ps, 3.9%; branch 1 at q = (1/11, 1/11, 1/5), ×8, 16 cm⁻¹, 1.5 km/s, 28 ps, 3.4%; branch 1 at q = (1/11, 0, 0), ×4, 10 cm⁻¹, 1.9 km/s, 26 ps, 3.0%; branch 3 at q = (1/11, 0, 1/5), ×8, 33 cm⁻¹, 3.1 km/s, 3.6 ps, 2.3%. The modes nearest Γ also stand for the longer waves that the mesh misses, so their shares, and those of the lowest frequencies, depend on the mesh. The four-phonon rates are sampled at random, so the lifetime and share of a mode that is scattered mostly that way can be far off.", "It would be 67% higher without four-phonon scattering, the same with one isotope of each element, and the same by relaxation times. Tunnelling between modes gives 31% of it, or 0.19 W/(m K), which is left out of the shares of the heat above. Our own correction for the longest sound waves, which phono3py's mesh samples poorly, gives 12% of the conductivity. In grains of 100 nm, whose walls scatter every phonon, it is 0.52 W/(m K), or 85% as much. Of the heat in those grains, tunnelling aside, half is carried below 31 cm⁻¹ and nine tenths below 118, and the lowest three branches carry 65%. With the bulk crystal's tunnelling, the conductivity within such a grain is 0.53 W/(m K) along a, 0.53 along b and 0.51 along c. Tunnelling isn't calculated again for the mean values without four-phonon scattering, with one isotope of each element and in grains, but is held at 0.19 W/(m K).", "By the fitted force constants, the lowest optical mode at Γ is 40 cm⁻¹, moving the atoms mostly perpendicular to c, with 81% of its kinetic energy on Ag and 15% on S; and the lowest mode of the waves that double the cell, at q = (1/2, 0, 1/2), is 33 cm⁻¹, with 71% of its kinetic energy on Ag, 17% on S and 12% on Fe. Under 40 cm⁻¹ the fit can be off by tens of cm⁻¹, and can hide a weak instability.", "At 600 K its phonons are strongly damped. Heat then also shifts their frequencies, which is left out, and can change the value by a third or more.", "A separate calculation of its harmonic spectrum, by frozen waves, found no imaginary mode at its own wavevectors."]}, "run_times": {"this_property": ["Drawing of randomly displaced supercells: 1 s on 4 vCPUs (AMD EPYC).", "r²SCAN single point, 144 runs (spin-polarised): from 9 s (24 atoms, 12 k-points) to 44 s (40 atoms, 12 k-points) on 16 vCPUs, summing to 48 min.", "PBEsol+U single point, 2 runs (8 atoms, spin-polarised): 5 s (75 k-points) and 9 s (245 k-points) on 4 vCPUs (Intel Xeon 6975P-C).", "PBEsol+U relaxation (8 atoms, 75 k-points, spin-polarised, 5 steps): 15 s on 4 vCPUs (Intel Xeon Platinum 8124M).", "PBEsol+U single point with band energies (8 atoms, 245 k-points, bands at 85 k-points, spin-polarised): 9 s on 16 vCPUs (AMD EPYC).", "PBEsol+U single point with band energies (8 atoms, 245 k-points, bands at 46 k-points, spin-polarised): 21 s on 4 vCPUs (Intel Xeon Platinum 8488C).", "PBEsol+U DFPT permittivity and Born charges with their ground state (8 atoms, 147 k-points, 256-point k-mesh for the field's response in a reduced basis, 2,400-point k-mesh for the sum of the electric susceptibility, spin-polarised): 5.1 min on 16 vCPUs (AMD EPYC).", "phono3py and FourPhonon, phonon Boltzmann transport with three-phonon scattering and randomly sampled four-phonon processes, after a fit of force constants to given forces (8 atoms, 1,210 three-phonon q-points): 3.8 min on 16 vCPUs (AMD EPYC).", "Together these used 15 vCPU-hours."]}}